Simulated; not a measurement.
{"formula": "ZrPd2Pt5", "space_group": "I4/mmm", "property": "surface energy and work function", "of": {"face": "(0 0 1)", "terminations": ["Pd, with Pd at 0.11 Å beneath it as cut", "2 Pt, with ZrPt at 1.97 Å beneath it as cut"]}, "method": {"name": "r²SCAN on a slab", "program": "dft", "known_error": "In our r²SCAN tests, work functions were 0.2 eV too low on average and up to 0.7 (37 faces of 16 crystals), and five elements' mean surface energies within 21% of measurement; compounds' are untested."}, "notes": ["The surface stress is rough: in our test on one face of a metal, it went from 0.8 to 1.9 N/m with the mesh and the thickness.", "The cut breaks 50.3 Pd–Pt (2.78 to 2.85 Å) bonds per nm², for the two new faces together.", "The slab's two sides differ, so its energy and stress are their means, and any pair of numbers is in the order of the terminations.", "The slab is bare and stoichiometric. A learned potential (PET-OMat) chose its cut and starting positions, from which r²SCAN relaxed it, with its middle held. A reconstruction may have been missed, and no other thickness was tried.", "The values leave out spin–orbit coupling."], "values": {"mean_surface_energy_J_per_m2": 1.79, "work_function_eV": [5.04, 5.03], "mean_tensile_surface_stress_averaged_over_directions_N_per_m": 2.0, "outer_atoms_move_out_from_slab_middle_A": [{"Pd": -0.07}, {"Pt": -0.04}]}, "structure": {"cell": {"a": 3.989, "c": 15.823}, "sites": [["Zr", "2a", 0, 0, 0], ["Pd", "4e", 0, 0, 0.2535], ["Pt", "2b", 0, 0, 0.5], ["Pt", "8g", 0, 0.5, 0.1245]], "relaxed_in": "r²SCAN", "starting_structure": "a guess, made by putting other elements into another crystal's structure, and relaxing or resizing it with learned potentials", "slab": {"atoms": 16, "thickness_A": 15.8, "surface_cell": {"a": 3.99, "b": 3.99, "gamma": 90.0}}}, "ground_state": {"method": "r²SCAN", "program": "dft", "energy_above_hull_meV_per_atom": 0, "magnetic_order": "none"}, "run_times": {"this_property": ["The learned potential PET-OMat, first guess at the structure, which DFT may not use (8 atoms): 12 s on 4 vCPUs (Intel Xeon).", "The learned potential PET-OMat, screening and relaxations of candidate slabs, 3 runs (at most 112 atoms): from 24 s (1 face) to 2.9 min (14 faces) on 16 vCPUs, summing to 3.8 min.", "r²SCAN relaxation in a fixed cell, 5 runs (cell with vacuum): from 23 s (16 atoms, 100 k-points, 4 steps) to 3.5 min (48 atoms, 25 k-points, 5 steps) on 16 vCPUs, summing to 8.2 min.", "r²SCAN single point, 6 runs: from 52 s (24 atoms, 98 k-points, cell with vacuum) to 3.2 min (48 atoms, 49 k-points, cell with vacuum) on 16 vCPUs, summing to 10 min.", "r²SCAN single point, 3 runs: from 86 s (8 atoms, 1,764 k-points) to 2.5 min (8 atoms, 1,666 k-points) on 4 vCPUs (Intel Xeon), summing to 5.8 min.", "Together these used 6.4 vCPU-hours.", "These runs were for 5 cuts of its faces together."]}}